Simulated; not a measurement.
{"formula": "SrEu2Ti2O7", "space_group": "I4/mmm", "property": "orbital make-up of the electronic states", "method": {"name": "r²SCAN, with Löwdin's projections of the states", "program": "our DFT code", "known_error": "In our tests on 61 crystals, our DFT code and VASP agreed within 0.05 eV on a centre and 1 point on a share nine times in ten, but another choice of orbitals often changes a share by 10 to 60% of itself, and typically moves a centre by 0.1 eV, or by 0.3 for an early metal's d and 0.7 for a metal's p."}, "notes": ["Our DFT code projects the states on free atoms' orbitals, made orthogonal by Löwdin's method, and our own script averages over energy, so counts and shares are approximate.", "A shell's centre is the mean energy of the middle 80% of its filled states, over all its element's atoms, and its marks are the means around their 10% and 90% points. Its count includes its share of the bonds, so a formally empty shell has one too.", "What a shell has below the lowest energy that is counted, as in the 2s bands of N, O and F, is left out, so its count can be short.", "Energies are from the valence-band top, and states are counted down to −12 eV. A shell may have gaps between its marks, so its centre is a mean and needn't be a level. Weight in a distant band can pull a mark far out, and the centre too.", "The shares of the highest filled and the lowest empty state are means over any states that are degenerate with them. Those within 0.3 eV can differ, since a flatter band nearby can outweigh that state.", "The rest of the states lies in shells that aren't named, such as most elements' outer s, or in no orbital, as between the atoms. Most metals' empty p shells aren't projected on, so their neighbours' counts and shares take in part of that weight.", "The empty d shell of Sr is projected on for the shares, and not for the counts.", "The d shells of Sr and Eu are wide enough to take in part of the neighbours' states, so their weight in the filled states can be too high.", "These states are calculated without spin–orbit coupling, which would split Eu 4f.", "The remaining notes are on the crystal's structure and ground state.", "r²SCAN can make the volume of a compound of divalent Eu 5% too small.", "r²SCAN puts europium's filled 4f states too high, so the real gap may be much wider than r²SCAN's.", "r²SCAN can choose the wrong magnetic order, or give one to a crystal that really has none."], "structure": {"cell": {"a": 3.902, "c": 20.053}, "sites": [["Sr", "2a", 0, 0, 0], ["Eu", "4e", 0, 0, 0.1836], ["Ti", "4e", 0, 0, 0.4012], ["O", "2b", 0, 0, 0.5], ["O", "4e", 0, 0, 0.3023], ["O", "8g", 0, 0.5, 0.0988]], "relaxed_in": "r²SCAN", "starting_structure": "a calculated one from the Open Quantum Materials Database"}, "values": {"filled_shells": {"Eu 5d": {"electrons_per_atom": 0.9, "centre_eV": -5.02, "lower_mark_eV": -6.6, "upper_mark_eV": -3.1}, "Eu 4f": {"electrons_per_atom": 6.8, "centre_eV": -0.17, "lower_mark_eV": -0.3, "upper_mark_eV": -0.1}, "Ti 3d": {"electrons_per_atom": 2.0, "centre_eV": -5.82, "lower_mark_eV": -7.0, "upper_mark_eV": -2.1}, "O 2p": {"electrons_per_atom": 5.0, "centre_eV": -4.95, "lower_mark_eV": -6.7, "upper_mark_eV": -3.5}}, "shares_within_0.3_eV_of_the_valence_band_top_percent": {"Eu 4f": 95, "Ti 3d": 3, "O 2p": 1, "Eu 5d": 1}, "shares_within_0.3_eV_of_the_conduction_band_bottom_percent": {"Ti 3d": 63, "Eu 4f": 27, "O 2p": 5, "Eu 5d": 3, "Sr 4d": 1, "the rest": 1}, "shares_of_the_highest_filled_state_percent": {"Eu 4f": 94, "Ti 3d": 3, "O 2p": 1, "Eu 5d": 1}, "shares_of_the_lowest_empty_state_percent": {"Eu 4f": 79, "Ti 3d": 19, "Eu 5d": 1, "O 2p": 1}}, "ground_state": {"method": "r²SCAN", "program": "our DFT code", "energy_above_hull_meV_per_atom": 0, "magnetic_order": "antiferromagnetic"}, "run_times": {"this_property": ["Our DFT code, r²SCAN single point with density of states, 2 runs (24 atoms, 6×6×6 k-mesh, 1,210-point k-mesh for the density of states, spin-polarised): 4.1 to 7.1 min each on 16 vCPUs (Intel Xeon).", "Of these, the runs added for the analysis of the shells (methods run: r²SCAN) used 1.9 vCPU-hours.", "Of these, the runs added for the analysis of the band edges (methods run: r²SCAN) used 66 vCPU-minutes.", "A calculation may also rest on runs that weren't added for it."]}}